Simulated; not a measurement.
{"material": "amorphous SiO₂/largely crystalline HfO₂ with an oxide layer of 75% Pa and 25% B", "family": "dipole layers between amorphous silica and largely crystalline hafnia", "design": {"dopant": "B", "codopant": "Pa", "share": 75}, "added_cations_1e14_per_cm2": {"B": 1.81, "Pa": 5.44}, "method": "Learned potentials made this structure. NEP89 quenched the two films, and PET-MAD relaxed them, and then, with every mass set to 25 u, melted the middle of the stack at 5000 K, held it at 3200 K for 4.5 ps, cooled it to 1400 K in 9 ps and then to 100 K, and relaxed it. r²SCAN at 500 eV (PAW, Γ point, dipole correction) then relaxed it for up to 12 steps, towards 0.12 eV/Å. Atoms tagged 0 stayed where the potentials put them, and those tagged 2 moved as one body. The undoped stacks' and crystalline oxides' values were calculated beforehand in the DFT code, with the same PAW files. A threshold shift is the vacuum step of a blank, which is the same stack with a layer of HfO₂, less this stack's.", "check_against_measurements": "This method missed its check: for six elements, differences between mean shifts were 0.32 V off, where 0.25 was allowed and predicting no change gives 0.44. That supports a large change's direction, and not its size. The other quantities are unchecked. No measured shift was compared for B. No measured shift was compared for Pa.", "limits": "There is no silicon channel, gate metal or fixed charge, and the layer was put at the interface by hand. The potentials have no explicit long-range electrostatics. PET-MAD's energies favour large dipoles more than r²SCAN's do, so it probably exaggerates differences between layers. The slab's free faces can set its gap. The melt's height is fixed by an assumed volume for each oxide, which the added thickness mostly repeats.", "note": "This is one small glass. Its step scatters from glass to glass by 0.6 to 1.2 V, depending on the layer, so only the mean of many is a prediction. A state's shares are as the DFT code divides it among the atoms, and another division would give other shares.", "zero_of_the_shifts": "The blank only adds HfO₂ to HfO₂, which should shift nothing, yet its vacuum step lies 0.26 ± 0.05 V from that of the stack with no layer, for an unknown cause. So the zero of these shifts is unsure by about that much, and those from the blank were mostly more negative than the measured ones. This layer's mean shift is negative from the blank and positive from the stack with no layer, so the calculation doesn't show which way it moves a threshold.", "threshold_shift_of_all_cells_V": {"mean": -0.244, "standard_error": 0.064, "cells": 126, "mean_from_the_stack_with_no_layer": 0.022}, "r2SCAN": {"vacuum_step_hafnia_less_silica_eV": -1.42, "slab_gap_eV": 2.643, "highest_filled_state_shares": {"Si": 0.0, "O": 0.95, "Hf": 0.05, "Pa": 0.0, "B": 0.0}, "lowest_empty_state_shares": {"Si": 0.0, "O": 0.09, "Hf": 0.0, "Pa": 0.9, "B": 0.0}, "threshold_shift_V": -0.601, "largest_force_left_eV_per_angstrom": 0.117, "dopants": {"B": {"effective_coordination_number": 2.98, "oxygen_bond_angstrom": 1.379, "share_of_its_oxygens_on_Si": 0.0, "share_of_its_oxygens_on_Hf": 0.5}, "Pa": {"effective_coordination_number": 5.51, "oxygen_bond_angstrom": 2.191, "share_of_its_oxygens_on_Si": 0.39, "share_of_its_oxygens_on_Hf": 0.46}}, "Si_O_Si_bridges": 42, "oxygens_on_one_Si": 12, "O_O_bonds": 0}, "structure_from_the_learned_potentials": {"cell_angstrom": [10.5, 10.5, 29.0], "elements": "Si O O Si O O Si O O O O O O O O O O O Si Si O Si O O O O Si Si O O Si O O Si Si O Si O Si Si O O O O Si Si O O O O O O O Si Si O O O Si Si Si O O Si O O O Si O O O Si O Hf Hf O Hf O O O Hf O O Hf O O O O O O Hf Hf Hf O O O O Hf O Hf Hf O O Hf Hf O O Hf O Hf Hf O Hf O Hf O Hf O O O O O Hf O O Hf O O O Hf O O O O O O O O O O O Hf O Hf O O Pa O O O B O B O O Pa O O Pa Pa O O O O O Pa O O O Pa", "tags": "11011001011100100110111101100100010001010000011110010010001101101000101011122212211221222112121122221112122112222112111122112212112121122122111211111111111111111111111111", "positions_angstrom": [[4.504, 10.05, 11.321], [3.399, 6.698, 9.708], [6.627, 9.704, 5.268], [0.769, 9.397, 11.755], [7.319, 3.754, 12.382], [6.718, 4.893, 7.462], [4.509, 2.993, 8.175], [5.884, 2.929, 9.036], [7.6, 8.615, 7.56], [2.188, 8.624, 11.439], [6.26, 6.162, 11.892], [7.808, 9.964, 9.914], [5.556, 5.339, 5.125], [1.045, 4.351, 5.786], [4.162, 9.86, 9.749], [8.348, 3.036, 8.125], [1.243, 9.675, 5.399], [7.527, 4.798, 9.975], [2.216, 7.11, 10.767], [0.204, 8.68, 6.176], [4.772, 8.502, 11.849], [7.454, 10.175, 11.492], [2.0, 2.768, 12.776], [2.005, 6.156, 12.062], [4.457, 6.346, 7.244], [8.398, 0.57, 12.402], [6.119, 7.695, 11.448], [7.862, 9.688, 6.345], [9.864, 2.401, 6.088], [0.889, 7.135, 9.818], [4.021, 10.445, 8.285], [7.293, 3.114, 5.677], [2.915, 6.08, 5.152], [0.95, 3.039, 9.761], [3.371, 5.82, 8.307], [4.822, 3.277, 6.596], [7.117, 3.914, 8.706], [8.999, 7.678, 9.386], [1.555, 5.878, 6.041], [7.507, 5.126, 11.558], [3.652, 4.265, 8.725], [3.831, 10.454, 5.164], [1.917, 5.953, 7.622], [3.85, 1.557, 8.374], [6.113, 4.17, 6.123], [2.102, 1.429, 11.883], [6.385, 7.785, 9.838], [10.297, 8.492, 12.703], [5.949, 0.27, 11.523], [1.891, 1.73, 6.017], [5.171, 9.845, 7.303], [10.146, 3.136, 10.774], [8.015, 0.734, 6.834], [0.844, 2.901, 6.522], [5.38, 9.677, 16.546], [9.223, 9.119, 5.667], [2.683, 10.059, 7.449], [0.941, 3.118, 8.135], [10.472, 8.333, 9.264], [7.65, 8.523, 9.152], [2.395, 0.167, 5.962], [1.636, 4.399, 10.334], [7.458, 3.673, 15.479], [8.362, 2.306, 6.654], [0.086, 9.585, 10.293], [4.749, 7.971, 5.246], [0.517, 7.113, 5.784], [4.431, 6.442, 5.63], [8.881, 5.861, 12.046], [0.293, 8.938, 7.783], [1.81, 1.747, 10.299], [5.069, 9.499, 5.704], [4.972, 7.314, 20.254], [6.678, 1.781, 19.663], [3.75, 0.427, 18.605], [3.688, 9.012, 22.056], [4.805, 7.264, 22.344], [6.17, 0.261, 23.817], [0.845, 10.365, 15.544], [3.686, 5.518, 22.056], [4.803, 0.263, 22.342], [4.362, 6.445, 17.658], [5.209, 2.116, 18.33], [7.468, 9.006, 23.445], [3.688, 2.015, 22.054], [7.542, 7.243, 19.779], [8.938, 5.51, 22.056], [6.214, 2.007, 21.858], [8.612, 0.257, 23.867], [9.059, 1.372, 15.526], [8.927, 7.252, 18.177], [2.22, 9.011, 23.449], [0.601, 5.538, 19.681], [3.364, 3.765, 23.868], [7.138, 7.854, 17.36], [4.994, 4.385, 20.067], [8.612, 3.755, 23.866], [4.802, 3.766, 22.342], [8.617, 7.259, 23.873], [7.465, 2.006, 23.443], [0.863, 8.82, 19.686], [10.058, 7.292, 20.244], [9.212, 9.238, 15.637], [2.217, 2.013, 23.444], [3.656, 5.858, 19.426], [0.921, 3.764, 23.818], [8.939, 9.006, 22.056], [8.702, 0.191, 17.326], [2.183, 4.638, 18.954], [10.056, 7.258, 22.348], [10.052, 3.758, 22.343], [0.968, 9.002, 21.865], [7.468, 5.508, 23.445], [2.318, 9.628, 18.696], [6.28, 8.806, 19.705], [3.369, 7.266, 23.875], [0.704, 1.931, 19.623], [9.011, 5.266, 18.858], [2.652, 2.853, 15.84], [5.151, 8.448, 15.555], [6.216, 9.005, 21.861], [6.176, 7.259, 23.818], [0.663, 5.997, 16.033], [7.609, 3.434, 20.161], [6.171, 3.762, 23.816], [2.217, 5.514, 23.448], [5.072, 0.245, 20.215], [0.964, 2.007, 21.86], [10.391, 1.446, 17.767], [8.547, 4.124, 17.17], [6.215, 5.509, 21.86], [0.508, 6.702, 17.913], [0.965, 5.507, 21.862], [2.55, 1.857, 19.175], [10.425, 3.663, 20.248], [3.363, 0.265, 23.867], [8.937, 2.006, 22.052], [10.494, 3.924, 16.487], [0.926, 7.258, 23.823], [0.922, 0.263, 23.818], [2.452, 5.237, 15.632], [6.908, 5.21, 19.88], [6.695, 5.007, 17.778], [10.053, 0.258, 22.343], [9.766, 9.128, 18.254], [0.636, 7.944, 15.378], [8.065, 2.294, 13.711], [7.178, 6.72, 14.487], [4.261, 0.425, 16.513], [2.123, 7.08, 19.989], [0.101, 9.197, 15.546], [5.102, 9.27, 18.117], [3.211, 4.128, 15.758], [6.047, 1.74, 14.344], [7.558, 10.5, 19.189], [0.645, 2.0, 15.604], [6.763, 0.053, 16.446], [10.451, 5.732, 14.095], [0.618, 4.541, 12.218], [5.715, 2.303, 16.259], [7.362, 8.606, 12.138], [0.008, 0.181, 20.276], [7.747, 2.221, 17.755], [4.601, 4.232, 15.81], [8.991, 6.106, 16.37], [5.854, 6.499, 16.279], [3.494, 0.587, 12.011], [10.071, 3.005, 13.788], [1.0, 0.34, 12.44], [8.979, 7.371, 13.882]]}, "structure_after_r2SCAN": {"cell_angstrom": [10.5, 10.5, 29.0], "elements": "Si O O Si O O Si O O O O O O O O O O O Si Si O Si O O O O Si Si O O Si O O Si Si O Si O Si Si O O O O Si Si O O O O O O O Si Si O O O Si Si Si O O Si O O O Si O O O Si O Hf Hf O Hf O O O Hf O O Hf O O O O O O Hf Hf Hf O O O O Hf O Hf Hf O O Hf Hf O O Hf O Hf Hf O Hf O Hf O Hf O O O O O Hf O O Hf O O O Hf O O O O O O O O O O O Hf O Hf O O Pa O O O B O B O O Pa O O Pa Pa O O O O O Pa O O O Pa", "tags": "11011001011100100110111101100100010001010000011110010010001101101000101011122212211221222112121122221112122112222112111122112212112121122122111211111111111111111111111111", "positions_angstrom": [[4.56, 10.034, 11.306], [3.431, 6.708, 9.696], [6.627, 9.704, 5.268], [0.804, 9.381, 11.741], [7.337, 3.739, 12.317], [6.718, 4.893, 7.462], [4.509, 2.993, 8.175], [5.88, 2.945, 9.051], [7.6, 8.615, 7.56], [2.228, 8.623, 11.429], [6.295, 6.143, 11.842], [7.859, 9.941, 9.863], [5.556, 5.339, 5.125], [1.045, 4.351, 5.786], [4.173, 9.849, 9.746], [8.348, 3.036, 8.125], [1.243, 9.675, 5.399], [7.579, 4.82, 9.94], [2.253, 7.117, 10.751], [0.204, 8.68, 6.176], [4.818, 8.487, 11.847], [7.513, 10.13, 11.435], [2.057, 2.735, 12.746], [2.055, 6.142, 12.026], [4.457, 6.346, 7.244], [8.5, 0.536, 12.286], [6.161, 7.683, 11.424], [7.862, 9.688, 6.345], [9.864, 2.401, 6.088], [0.921, 7.133, 9.814], [4.021, 10.445, 8.285], [7.293, 3.114, 5.677], [2.915, 6.08, 5.152], [0.969, 2.994, 9.748], [3.371, 5.82, 8.307], [4.822, 3.277, 6.596], [7.117, 3.914, 8.706], [9.027, 7.649, 9.387], [1.555, 5.878, 6.041], [7.551, 5.123, 11.521], [3.652, 4.265, 8.725], [3.831, 10.454, 5.164], [1.917, 5.953, 7.622], [3.85, 1.557, 8.374], [6.113, 4.17, 6.123], [2.165, 1.397, 11.851], [6.402, 7.774, 9.815], [10.324, 8.48, 12.676], [6.015, 0.236, 11.482], [1.891, 1.73, 6.017], [5.171, 9.845, 7.303], [10.169, 3.128, 10.754], [8.015, 0.734, 6.834], [0.844, 2.901, 6.522], [5.512, 9.513, 16.364], [9.223, 9.119, 5.667], [2.683, 10.059, 7.449], [0.941, 3.118, 8.135], [10.49, 8.323, 9.258], [7.679, 8.493, 9.135], [2.395, 0.167, 5.962], [1.7, 4.325, 10.338], [7.548, 3.524, 15.334], [8.362, 2.306, 6.654], [0.118, 9.577, 10.286], [4.749, 7.971, 5.246], [0.517, 7.113, 5.784], [4.431, 6.442, 5.63], [8.94, 5.82, 12.032], [0.293, 8.938, 7.783], [1.828, 1.693, 10.276], [5.069, 9.499, 5.704], [5.122, 7.109, 20.023], [6.792, 1.597, 19.471], [3.876, 0.257, 18.41], [3.827, 8.813, 21.841], [4.944, 7.065, 22.13], [6.309, 0.062, 23.602], [0.969, 10.241, 15.473], [3.825, 5.318, 21.842], [4.942, 0.064, 22.127], [4.442, 6.278, 17.426], [5.317, 1.926, 18.136], [7.608, 8.807, 23.231], [3.827, 1.816, 21.84], [7.704, 7.055, 19.635], [9.077, 5.311, 21.842], [6.353, 1.808, 21.644], [8.752, 0.058, 23.653], [9.213, 1.27, 15.325], [9.054, 7.1, 18.019], [2.359, 8.812, 23.235], [0.749, 5.347, 19.481], [3.503, 3.566, 23.654], [7.213, 7.68, 17.267], [5.128, 4.203, 19.844], [8.752, 3.556, 23.652], [4.942, 3.567, 22.128], [8.756, 7.06, 23.659], [7.604, 1.807, 23.228], [1.008, 8.634, 19.473], [10.202, 7.112, 20.026], [9.337, 9.105, 15.463], [2.356, 1.814, 23.23], [3.787, 5.672, 19.212], [1.06, 3.564, 23.604], [9.078, 8.807, 21.841], [8.828, 0.049, 17.138], [2.308, 4.478, 18.669], [10.196, 7.059, 22.133], [10.192, 3.559, 22.128], [1.107, 8.803, 21.65], [7.607, 5.308, 23.231], [2.444, 9.458, 18.464], [6.419, 8.596, 19.476], [3.508, 7.066, 23.661], [0.849, 1.74, 19.438], [9.166, 5.091, 18.655], [2.82, 2.636, 15.744], [5.274, 8.263, 15.403], [6.355, 8.806, 21.646], [6.315, 7.06, 23.604], [0.813, 5.844, 15.899], [7.741, 3.255, 19.937], [6.31, 3.562, 23.602], [2.356, 5.315, 23.234], [5.2, 0.058, 20.006], [1.103, 1.808, 21.646], [10.504, 1.344, 17.564], [8.68, 3.947, 17.012], [6.354, 5.31, 21.646], [0.652, 6.583, 17.742], [1.104, 5.308, 21.648], [2.7, 1.684, 19.026], [10.576, 3.473, 20.036], [3.502, 0.066, 23.652], [9.076, 1.807, 21.838], [10.631, 3.804, 16.34], [1.065, 7.059, 23.609], [1.061, 0.064, 23.603], [2.534, 4.994, 15.378], [7.046, 5.035, 19.694], [6.838, 4.854, 17.585], [10.192, 0.058, 22.128], [9.889, 8.971, 18.04], [0.755, 7.815, 15.258], [8.182, 2.261, 13.549], [7.255, 6.594, 14.371], [4.409, 0.269, 16.302], [2.277, 6.882, 19.808], [0.244, 9.07, 15.43], [5.211, 9.106, 17.922], [3.331, 3.924, 15.592], [6.246, 1.592, 14.213], [7.691, 10.328, 18.99], [0.769, 1.887, 15.427], [6.894, -0.112, 16.271], [10.56, 5.674, 13.979], [0.699, 4.512, 12.176], [5.82, 2.139, 16.1], [7.422, 8.574, 12.1], [0.149, -0.014, 20.059], [7.833, 2.054, 17.547], [4.71, 4.074, 15.652], [9.127, 5.988, 16.189], [5.962, 6.312, 16.108], [3.569, 0.587, 12.004], [10.175, 2.967, 13.714], [1.069, 0.317, 12.437], [9.08, 7.284, 13.859]]}, "run_times": ["melt and quench of 2 cells with the learned potential PET-MAD, 64 runs (170 atoms): 2,174 to 5,826 s each on 4 vCPUs (AMD EPYC, Intel Xeon).", "r²SCAN relaxation, 128 runs (170 atoms): 224 to 2,794 s each on 16 vCPUs (AMD EPYC, Intel Xeon).", "HSE06 single point, 4 runs (170 atoms): 547 to 1,471 s each on 16 vCPUs (AMD EPYC, Intel Xeon)."]}